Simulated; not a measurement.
{"formula": "NaCoNbSe3", "space_group": "P2_1/m", "property": "band gap", "method": {"name": "HSE06, without phonons or spin–orbit coupling", "program": "dft", "known_error": "In our tests on 44 magnetic insulators of 3d metals, HSE06 missed the measured gap, mostly an edge of absorption, by 0.7 eV on average, and was usually too wide."}, "notes": ["Whether the gap is direct is judged in the zone of the magnetic cell, which is twice as large as the crystal's primitive cell and folds its bands.", "HSE06 can open a false gap in a magnetic chalcogenide, pnictide or intermetallic compound of V, Cr, Fe, Co or Ni that is really a metal, or make a real gap far too wide: in one of our tests three times the measured one.", "The remaining notes are on the crystal's structure and ground state.", "r²SCAN's large moments can open a gap in a chalcogenide or pnictide of Fe, Co or Ni that is really a metal, as FeSe is, though a real gap may also be over twice as wide.", "r²SCAN can choose the wrong magnetic order, or give one to a crystal that really has none.", "r²SCAN puts the magnetic metals Cr, Fe and Co too low in energy beside many of their compounds, so this crystal's energy above the hull may be too high."], "values": {"band_gap_eV": 0.98, "gap_type": "indirect", "least_direct_gap_eV": 1.12}, "structure": {"cell": {"a": 7.792, "b": 3.637, "c": 9.474, "beta": 110.8}, "sites": [["Na", "2e", 0.2379, 0.25, 0.2176], ["Co", "2e", 0.4156, 0.25, 0.8953], ["Nb", "2e", 0.7936, 0.25, 0.3193], ["Se", "2e", 0.4262, 0.25, 0.6496], ["Se", "2e", 0.7481, 0.25, 0.0396], ["Se", "2e", 0.937, 0.25, 0.6298]], "relaxed_in": "r²SCAN", "starting_structure": "a calculated one from the Alexandria database"}, "ground_state": {"method": "r²SCAN", "program": "dft", "energy_above_hull_meV_per_atom": 17, "band_gap_eV": 0.12, "magnetic_order": "antiferromagnetic"}, "run_times": {"this_property": ["HSE06 single point with band energies, 2 runs (24 atoms, 18 k-points, bands at 5 k-points, spin-polarised): 2.1 to 2.2 min each on 32 vCPUs (Intel Xeon).", "PBEsol+U single point, 2 runs (24 atoms, 6 k-points, spin-polarised): 22 to 23 s each on 4 vCPUs (Intel Xeon).", "PBEsol+U search for the lowest filling of the orbitals (24 atoms, 6 k-points, spin-polarised, light settings): 11 min on 4 vCPUs (Intel Xeon).", "Together these used 3.1 vCPU-hours."]}}